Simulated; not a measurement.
{"formula": "Mg2HfS4", "space_group": "P4_122", "property": "Bader charges", "method": {"name": "r²SCAN, with Bader's analysis of the density", "program": "our DFT code", "known_error": "In our tests on over 100 crystals, our DFT code's and VASP's mean charges of an element differed by 0.01 e in the median, and by about 0.3 e at most, in perchlorates, where our DFT code's match a calculation with all the electrons."}, "notes": ["Sites are numbered by element in the order of the structure's list, and are given only where an element's atoms differ by 0.05 e or more.", "A Bader charge is not an oxidation state: in a salt it's usually smaller, and in an alloy it also counts how the atoms share the space.", "Our own script averages the atoms' charges, and gives any maximum of the density on a bond between two like atoms of a non-metal or metalloid to those atoms.", "The values leave out spin–orbit coupling.", "The remaining notes are on the crystal's structure and ground state.", "The gap in r²SCAN is typically 20 to 30% too narrow, by our tests."], "values": {"mean_charges_e": {"Mg": 1.7, "Hf": 2.31, "S": -1.43}, "charges_of_unlike_sites_e": {"S1": -1.46, "S2": -1.39}, "mean_basin_volumes_Å3": {"Mg": 6.1, "Hf": 12.2, "S": 31.4}}, "structure": {"cell": {"a": 7.537, "c": 10.571}, "sites": [["Mg", "4a", 0, 0.2467, 0], ["Mg", "4c", 0.2493, 0.2493, 0.375], ["Hf", "4b", 0.5, 0.238, 0], ["S", "8d", 0.0178, 0.2537, 0.7546], ["S", "8d", 0.2569, 0.4846, 0.9907]], "relaxed_in": "r²SCAN", "starting_structure": "a calculated one from the Alexandria database"}, "ground_state": {"method": "r²SCAN", "program": "our DFT code", "energy_above_hull_meV_per_atom": 17, "magnetic_order": "none"}, "run_times": {"this_property": ["Our DFT code, r²SCAN single point with Bader charges (28 atoms, 64 k-points): 57 s on 4 vCPUs (Intel Xeon)."]}}